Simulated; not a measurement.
{"formula": "AgCo4Se8", "space_group": "F-43m", "property": "Bader charges", "method": {"name": "r²SCAN, with Bader's analysis of the density", "program": "our DFT code", "known_error": "In our tests on over 100 crystals, our DFT code's and VASP's mean charges of an element differed by 0.01 e in the median, and by about 0.3 e at most, in perchlorates, where our DFT code's match a calculation with all the electrons."}, "notes": ["A Bader charge is not an oxidation state: in a salt it's usually smaller, and in an alloy it also counts how the atoms share the space.", "Our own script averages the atoms' charges, and gives any maximum of the density on a bond between two like atoms of a non-metal or metalloid to those atoms.", "Electrons between the atoms, as in an electride, count as an atom's unless the density has a maximum there."], "structure": {"cell": {"a": 10.073}, "sites": [["Ag", "4a", 0, 0, 0], ["Co", "16e", 0.3775, 0.3775, 0.3775], ["Se", "16e", 0.1422, 0.1422, 0.1422], ["Se", "16e", 0.6118, 0.6118, 0.6118]], "relaxed_in": "r²SCAN", "starting_structure": "a calculated one from the Alexandria database"}, "values": {"mean_charges_e": {"Ag": 0.31, "Co": 0.55, "Se": -0.31}, "mean_basin_volumes_Å3": {"Ag": 21.3, "Co": 10.4, "Se": 24.1}}, "ground_state": {"method": "r²SCAN", "program": "our DFT code", "energy_above_hull_meV_per_atom": 46, "magnetic_order": "none"}, "run_times": {"this_property": ["Our DFT code, r²SCAN single point with Bader charges (13 atoms, 7×7×7 k-mesh): 44 s on 4 vCPUs (Intel Xeon)."]}}